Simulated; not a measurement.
{"formula": "VPtSi", "space_group": "Pnma", "property": "electric field gradients and quadrupole couplings", "method": {"name": "r²SCAN", "program": "dft", "known_error": "In our tests on 74 crystals, none a known magnet or with a U, 83 quadrupole couplings lay typically 10% from the measured ones, but small ones can be far off, and in four salts with nearly degenerate d orbitals Fe's Mössbauer splittings were mostly 1.6 to 3 times too large."}, "notes": ["The gradients are for atoms at rest. Vzz is the tensor's principal value of largest size. A coupling is the size of eQVzz/h, for the isotope's tabulated quadrupole moment Q (Stone, IAEA, INDC(NDS)-0833, 2021).", "Spin–orbit coupling is left out, which can move the gradients at and beside Pt. In our tests it moved some heavy elements' by next to nothing, and Bi's in Bi₂Se₃ by over half.", "The gradients are those of the magnetic state, whose order, uneven filling of the orbitals or slight distortion can give a site a gradient or an asymmetry that the structure's symmetry forbids. Where it makes a site's atoms differ, the largest is given. An NQR line leaves out the hyperfine field of that order, which would split it.", "The remaining notes are on the crystal's structure and ground state.", "r²SCAN can choose the wrong magnetic order, or give one to a crystal that really has none."], "caution": "The crystal's structure or ground state is in some doubt; see the notes after the results.", "structure": {"cell": {"a": 6.209, "b": 3.852, "c": 7.227}, "sites": [["V", "4c", 0.0284, 0.25, 0.1745], ["Pt", "4c", 0.1513, 0.25, 0.5651], ["Si", "4c", 0.2595, 0.25, 0.8768]], "relaxed_in": "r²SCAN", "starting_structure": "a calculated one from the Alexandria database"}, "values": {"sites": {"V": {"Vzz_1e21_V_per_m2": -1.68, "asymmetry": 0.73, "Vzz_axis": "at 13° to its shortest bond (to Si)", "isotope": "51V", "quadrupole_coupling_size_MHz": 2.11, "highest_NQR_line_MHz": 0.427}, "Pt": {"Vzz_1e21_V_per_m2": null}, "Si": {"Vzz_1e21_V_per_m2": 1.63, "asymmetry": 0.29}}}, "ground_state": {"method": "r²SCAN", "program": "dft", "energy_above_hull_meV_per_atom": 0, "magnetic_order": "antiferromagnetic"}, "notes_on_the_results": {"notes": ["In 10²¹ V/m², Vzz comes out as −8.48 (asymmetry 0.03) at Pt. That isn't given as a value, since it's what is left of large parts that cancel, on which our codes have disagreed.", "By Löwdin's projections, V's d orbitals hold 3.93 electrons, and dxy + dx²−y² − (dxz + dyz)/2 − dz² is −0.06, with z along the axis of Vzz. These counts move charge from anions to cations, so they compare only between sites with like neighbours, and to about 0.03 electron. A positive imbalance makes Vzz more positive, but uneven p orbitals, which aren't counted, often outweigh it.", "The remaining notes are on the crystal's structure and ground state.", "Calculated moments can open a gap as narrow as this crystal's in one that is really a metal, as r²SCAN's do in TaSe₂, though a real gap may also be wider."]}, "run_times": {"this_property": ["r²SCAN single point with electric field gradients (12 atoms, 224 k-points, spin-polarised): 92 s on 4 vCPUs (AMD EPYC).", "r²SCAN single point (12 atoms, 224 k-points, spin-polarised): 94 s on 4 vCPUs (AMD EPYC).", "Together these used 12 vCPU-minutes."]}}